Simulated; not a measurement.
{"fragment": "Al(dmap)I", "formula": "AlC5H12NOI", "abbreviations": {"dmap": "1-dimethylamino-2-propoxide, C5H12NO"}, "face": "NiAl(100)", "about": "Part of a network of reactions for the thermal atomic layer deposition of NiAl on itself. The slab was cut from the crystal at rev-vdW-DF2's lattice (a = 2.881 Å), and is 8.6 Å thick, with its lowest 57% of atoms held and Al outermost. In rev-vdW-DF2 its surface energy is 26% above that of the lowest face that was tried, (110), at chemical potentials midway between those of the film's equilibria with its two neighbouring solids. In rev-vdW-DF2's tests of this slab with Cl, CO and an adatom, a finer k-mesh than the energies' moved an energy of adsorption by up to 0.02 eV (1.4%), a wider cell (where the site was the same) by 0.007 eV (0.4%), and more held layers by 0.03 eV (1.9%), where the percentages are of those energies' mean size.", "method": "Plane-wave PAW DFT. rev-vdW-DF2 made the structures and vibrations, from starts that learned potentials proposed, and r²SCAN+rVV10, optB88-vdW and RPBE are single points on those structures. optB88-vdW is close kin to rev-vdW-DF2, so their agreement shows little, and RPBE has no dispersion, so it binds large fragments too weakly. A star marks what is adsorbed. Each fragment is alone in its cell on a clean face, where a film that grows is crowded and rough. Energies are electronic, with no zero-point energy unless they say so. The slab is Al48Ni36, with its lowest 48 atoms held, in a cell of 1.00 nm² by 27.5 Å, with a dipole correction. Its k-mesh is 2×2 shifted for structures and 3×3 shifted for energies, which are extrapolated from a Gaussian smearing of 0.2 eV. Each energy had a search for lower electronic states. rev-vdW-DF2's also tested for a magnet, and the other methods have spin only where it found one. Free molecules and solids were relaxed in rev-vdW-DF2 too, in cells and meshes of their own, and each method has one cutoff for them and the slab. Atoms count as bonded within 1.22 times the sum of their covalent radii plus 0.1 Å, and hollows of different stacking aren't told apart. Wavenumbers are with the slab held still, so by the reduced mass the stretch of a bond to one of its atoms is too low, by up to about half where that atom is much the lighter.", "search": "The learned potential PET-MAD relaxed 112 starts, which were made by docking it at random sites. It then tried 96 changes to the lowest. Another learned potential relaxed 144 more starts. DFT relaxed 5 of the proposed structures.", "known_errors": ["Against 9 binding energies of H, O and small molecules on Ru, Rh and Ir, derived from measurements, the mean absolute error was 0.33 eV (29% of the mean size) in rev-vdW-DF2, 0.49 (43%) in r²SCAN+rVV10, 0.33 (29%) in optB88-vdW and 0.29 (25%) in RPBE. In rev-vdW-DF2, all of them were too strong. RPBE's error is mostly that of NH₃ and two alkanes, which it binds too weakly or not at all. In rev-vdW-DF2, 7 differences between them of over 0.2 eV (0.61 on average) were 25% off, and 100% had the right sign. So rev-vdW-DF2 missed our pass mark (0.2 eV and 25%, with differences under 50% off and 85% right in sign). Trends between faces are barely tested. No measured case had a halogen, a precursor or a large ligand, or was on Mo or a compound.", "In all 26 whole reactions that were checked against tabulated enthalpies (of metal halides, carbonyls and RuO₄), all four methods put the way from the gaseous precursor to the film too far uphill, by a mean 1.6 to 1.9 eV a molecule (47% to 57% of the mean size). Their spread doesn't show this error, and how it's shared among the steps is unknown.", "A random 75 early fragments were searched again, about three times as hard and from another seed. In rev-vdW-DF2 that found a state over 0.1 eV lower (3% of a mean formation energy) in 6 of them, by at most 0.8 eV. The larger ones among them had had about 50 to 65 starts on PET-MAD, where later ones have 112."], "first_starts_that_became_something_else_on_PET-MAD": {"Al(dmap)* + I*": 34}, "formation_energy_eV": {"reaction": "Al(solid) + 5 CH4(g) + H2O(g) + NH3(g) + HI(g) → Al(dmap)I* + 7 H2(g)", "rev-vdW-DF2": -0.23, "r²SCAN+rVV10": 0.11, "optB88-vdW": -0.6, "RPBE": 2.52, "range": "3.12 eV, 361% of their mean size (0.71 eV without RPBE)", "signs": "differ"}, "in_rev-vdW-DF2": {"bonded": "Al to 2 Al; O to 1 Al; I to 1 Al", "bonds_to_the_slab_Å": {"Al1–Al(s)": [2.46, 3.03], "O8–Al(s)": [1.94], "I21–Al(s)": [3.04]}, "own_bonds_Å": {"C2–C6": 1.52, "Al1–O8": 1.86, "C6–O8": 1.45, "C6–C9": 1.53, "Al1–N12": 2.06, "C9–N12": 1.49, "N12–C13": 1.48, "N12–C17": 1.49, "Al1–I21": 2.69}, "bader_charge_e": -0.84, "bader_charges_e": {"Al1": 0.98, "C2": 0.01, "C6": 0.46, "O8": -1.44, "C9": 0.28, "N12": -1.14, "C13": 0.29, "C17": 0.26, "I21": -0.77}, "work_function_eV": {"clean": 4.22, "with_it": 2.38}, "largest_move_of_a_slab_atom_Å": 0.13, "poses_and_their_eV_above_it_on_the_structures_mesh": [["Al to 2 Al; O to 1 Al; I to 1 Al", 0.0], ["Al to 2 Al; O to 1 Al; I to 1 Al", 0.04]], "structure_Å": "Al1 0.00 0.00 2.23; C2 3.17 -2.17 3.41; H3 3.79 -2.14 4.32; H4 3.83 -2.49 2.58; H5 2.39 -2.93 3.54; C6 2.56 -0.81 3.14; H7 3.36 -0.08 2.90; O8 1.65 -0.84 2.02; C9 1.75 -0.35 4.36; H10 2.43 -0.01 5.17; H11 1.16 -1.20 4.73; N12 0.79 0.72 3.99; C13 -0.19 0.95 5.08; H14 -0.92 1.70 4.74; H15 0.32 1.31 5.98; H16 -0.72 0.01 5.29; C17 1.51 2.00 3.71; H18 2.05 2.33 4.61; H19 2.22 1.86 2.89; H20 0.78 2.76 3.40; I21 -1.79 -1.85 3.00; Al(s) 1.99 -0.87 0.11; Al(s) -0.50 0.87 -0.02; Al(s) -2.01 -1.66 -0.02"}, "doubts": ["Some of these results are doubtful; see the notes after them."], "notes_on_the_results": {"doubts": ["In DFT 3 of its 5 starts didn't stay whole, and the lowest of those became Al(dmap)* + I*, so this minimum may be a high and short-lived one, whose energy is no guide to how strongly the face binds it."]}, "run_times": ["a search for a fragment's poses with the learned potential PET-MAD (105 atoms): 662 s on 16 vCPUs (AMD EPYC).", "relaxations with a learned potential, and not DFT (105 atoms): 25 s on one shared H100.", "rev-vdW-DF2 relaxation of a slab, 6 runs (84 to 105 atoms): 53 to 463 s each on 16 vCPUs (AMD EPYC, Intel Xeon).", "rev-vdW-DF2 single point on a slab, with a search for lower electronic states, 3 runs (84 to 105 atoms): 37 to 256 s each on 16 vCPUs (AMD EPYC, Intel Xeon).", "r²SCAN+rVV10 single point on a slab, with a search for lower electronic states, 2 runs (84 to 105 atoms): 130 to 220 s each on 16 vCPUs (AMD EPYC, Intel Xeon).", "optB88-vdW single point on a slab, with a search for lower electronic states, 2 runs (84 to 105 atoms): 73 to 97 s each on 16 vCPUs (Intel Xeon).", "RPBE single point on a slab, with a search for lower electronic states, 2 runs (84 to 105 atoms): 44 to 82 s each on 16 vCPUs (Intel Xeon).", "rev-vdW-DF2 force constants of an adsorbate by finite differences in the DFT code, 4 runs (105 atoms): 489 to 1,104 s each on 16 vCPUs (AMD EPYC, Intel Xeon)."]}